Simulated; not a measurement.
{"formula": "CoP2O7", "space_group": "P2_1/c", "property": "magnetic ground state among collinear orders", "method": {"name": "r²SCAN+U (U = 2.3 eV on Co)", "program": "dft", "known_error": "On oxides and halides with a U in our tests, it told rightly whether a magnet has a net moment or is an antiferromagnet in 158 of 184, missed measured ordered moments by 0.3 μB on average, and gave an order to 10 of 11 that really have none. Its competing phases and elements may have used any of our builds. Put on one zero, their energies agreed within 0.13 meV per atom in nine of ten, but about one magnetic run in fifty ended in another state."}, "notes": ["The moments are spins alone, and a site's is that within a sphere whose radius is about 0.4 of its atom's shortest bond.", "A label such as O1 counts that element's sites, in the structure's order.", "In our tests on oxides, the gap in r²SCAN with a U missed measured ones by 0.5 eV on average, and was about as often too wide as too narrow."], "caution": "Some of these results are doubtful; see the notes after them.", "values": {"magnetic_order": "ferromagnetic", "kind_of_order_is_decided_in_this_method": false, "net_moment_μB_per_formula_unit": 1.0, "magnetisation_T": 0.1, "site_moments_μB": {"Co": 0.92, "O1": 0.04, "O4": -0.04}, "list_of_orders": [{"order": "spins opposed in half of the Co–Co pairs at 4.57 Å, half at 4.70 Å and half at 5.09 Å", "energy_meV_per_magnetic_atom": 0.0}, {"order": "parallel spins", "energy_meV_per_magnetic_atom": 0}, {"order": "spins opposed in none of the Co–Co pairs at 4.57 Å, all at 4.70 Å and none at 5.09 Å", "energy_meV_per_magnetic_atom": 0.3}, {"order": "spins opposed in none of the Co–Co pairs at 4.57 Å, none at 4.70 Å and half at 5.09 Å", "energy_meV_per_magnetic_atom": 1.4}, {"order": "spins opposed in all of the Co–Co pairs at 4.57 Å, none at 4.70 Å and all at 5.09 Å", "energy_meV_per_magnetic_atom": 1.6}]}, "structure": {"cell": {"a": 7.029, "b": 7.757, "c": 8.915, "beta": 110.12}, "sites": [["Co", "4e", 0.2351, 0.0078, 0.2519], ["P", "4e", 0.1698, 0.7002, 0.4419], ["P", "4e", 0.4292, 0.2406, 0.5584], ["O", "4e", 0.0253, 0.5877, 0.3125], ["O", "4e", 0.1592, 0.6068, 0.9106], ["O", "4e", 0.1628, 0.6769, 0.6104], ["O", "4e", 0.2748, 0.1439, 0.0906], ["O", "4e", 0.3361, 0.1918, 0.3823], ["O", "4e", 0.3828, 0.6393, 0.4326], ["O", "4e", 0.4962, 0.5902, 0.825]], "relaxed_in": "r²SCAN+U (U = 2.3 eV on Co)", "starting_structure": "a calculated one from the Materials Project"}, "ground_state": {"method": "r²SCAN+U", "program": "dft", "energy_above_hull_meV_per_atom": 129}, "notes_on_the_results": {"notes": ["By their coarse meshes of k-points, the list's energies can be several meV off.", "Another structure of this formula, one from the Materials Project in space group P-1, lies 7 meV per atom below the crystal.", "The magnetic order is undecided, since the lowest states are too close to rank with confidence. One of them has opposed spins and no net moment, and the values are for another.", "This is the lowest state found from 20 collinear starts. The list's distances and energies, per Co, are from rougher runs with fewer k-points, on the structure relaxed from parallel spins. With the full k-points, and relaxed only where that promised a gain, the best other state lies within 0.1 meV per Co of it. The best other state turns over less often than the simplest orders do, as with two layers up and two down, or unevenly, as with one spin in four. Against parallel spins, the lowest of the simplest lies at +1.5 meV per Co with the full k-points. The gap depends on the order: in r²SCAN+U and on the same k-points, another state, with opposed spins and no net moment, has a gap that is 0.16 eV wider. The list leaves out further states, from +1.8 up.", "The electrons with a U may settle in several states, and this is the lowest that a search found in this cell. A run that starts from free atoms' orbitals, with high parallel spins, ends instead in another insulating state with moments of 3.3 μB. That lies 64 meV per atom above the lowest state that a search of the orbitals finds, with both on a starting guess that a learned potential had relaxed and DFT hadn't."]}}